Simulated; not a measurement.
{"formula": "Cu3B7O13I", "space_group": "F-43c", "property": "band gap", "method": {"name": "HSE06, without phonons or spin–orbit coupling", "program": "dft", "known_error": "In our tests on nine magnetic oxides of copper, HSE06's gap was always wider than the measured one, by 1.4 eV on average."}, "notes": ["Spin–orbit coupling, which is left out, may narrow this gap.", "In our tests on 207 iodides, it took 0.2 eV off the gap in the median, and up to 0.5.", "HSE06 with spin–orbit coupling isn't set up here for magnets.", "The remaining notes are on the crystal's structure and ground state.", "r²SCAN binds monovalent Cu in halides too weakly against divalent Cu and the metal, by 0.3 to 0.5 eV for each Cu atom in our tests against measurement. So it makes the real CuCl, CuBr and CuI unstable, and halides with less Cu too stable.", "The ground state's band edges weren't searched for again with spin–orbit coupling, so its gap with that may be too wide. The ground state's two gaps alone don't show whether spin–orbit coupling has inverted the bands.", "r²SCAN can choose the wrong magnetic order, or give one to a crystal that really has none."], "structure": {"cell": {"a": 12.013}, "sites": [["Cu", "24c", 0, 0.25, 0.25], ["B", "24d", 0.25, 0, 0], ["B", "32e", 0.0807, 0.0807, 0.0807], ["O", "8a", 0, 0, 0], ["O", "96h", 0.0175, 0.0984, 0.18], ["I", "8b", 0.25, 0.25, 0.25]], "relaxed_in": "r²SCAN", "starting_structure": "a measured one from the Crystallography Open Database"}, "values": {"band_gap_eV": 2.48, "gap_type": "indirect", "valence_top_at": "Γ", "conduction_bottom_at": "X", "least_direct_gap_eV": 2.51, "least_direct_gap_at": "Γ", "band_gap_with_spin_orbit_eV": null, "sizes_of_the_largest_moments_within_atomic_spheres_μB": {"Cu": 0.8}}, "ground_state": {"method": "r²SCAN", "program": "dft", "energy_above_hull_meV_per_atom": 14, "band_gap_eV": 0.39, "band_gap_with_spin_orbit_eV": 0.22, "magnetic_order": "antiferromagnetic"}, "run_times": {"this_property": ["HSE06 single point with band energies (48 atoms, 16 k-points, bands at 2 k-points, spin-polarised): 1.8 min on 16 vCPUs (AMD EPYC)."]}}